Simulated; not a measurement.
{"formula": "CsNpF8", "space_group": "P4/nmm", "property": "band gap", "method": {"name": "HSE06, without phonons or spin–orbit coupling, but for the values that name the coupling", "program": "dft", "known_error": "In our three tests on gaps that end in an empty f level, HSE06 without spin–orbit coupling lay 0 to 1.1 eV above the measured optical gap."}, "notes": ["The change that spin–orbit coupling makes to the gap is from HSE06 made self-consistent with it."], "values": {"band_gap_eV": 3.44, "gap_type": "direct", "valence_top_at": "A", "conduction_bottom_at": "A", "least_direct_gap_eV": 3.44, "band_gap_with_spin_orbit_eV": 2.66, "gap_type_with_spin_orbit": "indirect", "least_direct_gap_with_spin_orbit_eV": 2.7}, "structure": {"origin_choice": 2, "cell": {"a": 7.893, "c": 5.493}, "sites": [["Cs", "2a", 0.75, 0.25, 0], ["Np", "2c", 0.25, 0.25, 0.3991], ["F", "8i", 0.25, 0.0317, 0.6044], ["F", "8j", 0.0964, 0.0964, 0.1866]], "relaxed_in": "r²SCAN", "starting_structure": "a guess, made by putting other elements into another crystal's structure, and relaxing or resizing it with learned potentials"}, "ground_state": {"method": "r²SCAN", "program": "dft", "energy_above_hull_meV_per_atom": 0, "band_gap_eV": 2.23, "band_gap_with_spin_orbit_eV": 1.51, "magnetic_order": "none"}, "notes_on_the_results": {"notes": ["The valence bands are as high at Γ, to within 0.01 eV."]}, "run_times": {"this_property": ["HSE06 single point with band energies, 2 runs (20 atoms): 80 s (3×3×3 k-mesh, bands at 1 k-point) and 91 s (45 k-points, bands at 6 k-points) on 16 vCPUs.", "HSE06+SOC single point with band energies (20 atoms, 3×3×3 k-mesh, bands at 1 k-point): 9.1 min on 16 vCPUs (Intel Xeon).", "Together these used 3.2 vCPU-hours."]}}